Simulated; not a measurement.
{"series": "The resistance that guests add to the Σ13 (510)[001] symmetric tilt boundary of Mo (bcc)", "what_changes": "the guest", "about": "These values are gathered from the members' own records, and the series may have further members that aren't given here. A pair of members is compared in the methods that have both. The methods disagree on it if two put it in opposite orders, each by more than any stated margin, and it's otherwise too close to tell if one is within that margin. Signs are counted likewise. A percentage is null where the mean size is within the margin. Agreement between methods doesn't show that they're right.", "quantities": [{"quantity": "the added specific resistance at 1.32 guests per nm², in fΩ m²", "methods_and_checks": [{"for": ["Ag", "Al", "B", "C", "Cl", "Cu", "F", "H", "Mg", "N", "Ni", "O", "P", "Ru", "S", "Sc", "Si", "Sn", "Ta", "Ti", "W", "Zn"], "about": "Landauer transmission from plane-wave DFT, in r²SCAN, PBEsol and LAK (the meta-GGA of Lebeda, Aschebrock and Kümmel), across one flat, ordered boundary that r²SCAN relaxed from potentials' proposals. The resistance leaves out the perfect crystals' ballistic one. We found no usable measurement of what a known amount of an impurity adds to a boundary's resistance. On elemental metals' clean boundaries this method missed its lab check, as in earlier studies, since real polycrystals resisted up to several times as much. The guests are an ordered array, relaxed from the lowest site that a dilute search found."}, {"for": ["Mn"], "about": "The resistance leaves out the perfect crystals' ballistic one. We found no usable measurement of what a known amount of an impurity adds to a boundary's resistance. On elemental metals' clean boundaries this method missed its lab check, as in earlier studies, since real polycrystals resisted up to several times as much. The guests are an ordered array, relaxed from the lowest site that a dilute search found."}], "members": [{"member": "Ag", "note": "The clean boundary has 0.588 fΩ m² in r²SCAN. In r²SCAN and PBEsol and LAK this cell or the clean one lacks the second, refined self-consistent run, so their difference is less sure.", "r²SCAN": 0.215, "PBEsol": 0.208, "LAK": 0.226}, {"member": "Al", "note": "The clean boundary has 0.588 fΩ m² in r²SCAN. In r²SCAN and PBEsol and LAK this cell or the clean one lacks the second, refined self-consistent run, so their difference is less sure.", "r²SCAN": 0.098, "PBEsol": 0.098, "LAK": 0.097}, {"member": "B", "note": "The clean boundary has 0.588 fΩ m² in r²SCAN. In r²SCAN and PBEsol and LAK this cell or the clean one lacks the second, refined self-consistent run, so their difference is less sure.", "r²SCAN": -0.042, "PBEsol": -0.027, "LAK": -0.062}, {"member": "C", "note": "The clean boundary has 0.588 fΩ m² in r²SCAN. In r²SCAN and PBEsol and LAK this cell or the clean one lacks the second, refined self-consistent run, so their difference is less sure.", "r²SCAN": -0.002, "PBEsol": 0.006, "LAK": -0.013}, {"member": "Cl", "note": "The clean boundary has 0.588 fΩ m² in r²SCAN. In r²SCAN and PBEsol and LAK this cell or the clean one lacks the second, refined self-consistent run, so their difference is less sure.", "r²SCAN": 0.172, "PBEsol": 0.166, "LAK": 0.181}, {"member": "Cu", "note": "The clean boundary has 0.588 fΩ m² in r²SCAN. In r²SCAN and PBEsol and LAK this cell or the clean one lacks the second, refined self-consistent run, so their difference is less sure.", "r²SCAN": 0.019, "PBEsol": 0.027, "LAK": 0.006}, {"member": "F", "note": "The clean boundary has 0.588 fΩ m² in r²SCAN. In r²SCAN and PBEsol and LAK this cell or the clean one lacks the second, refined self-consistent run, so their difference is less sure.", "r²SCAN": 0.243, "PBEsol": 0.23, "LAK": 0.259}, {"member": "H", "note": "The clean boundary has 0.588 fΩ m² in r²SCAN. In r²SCAN and PBEsol and LAK this cell or the clean one lacks the second, refined self-consistent run, so their difference is less sure.", "r²SCAN": -0.035, "PBEsol": -0.029, "LAK": -0.041}, {"member": "Mg", "note": "The clean boundary has 0.588 fΩ m² in r²SCAN. In r²SCAN and PBEsol and LAK this cell or the clean one lacks the second, refined self-consistent run, so their difference is less sure.", "r²SCAN": 0.222, "PBEsol": 0.208, "LAK": 0.236}, {"member": "Mn", "r²SCAN": 0.041, "PBEsol": 0.01, "LDA": 0.004}, {"member": "N", "note": "The clean boundary has 0.588 fΩ m² in r²SCAN. In r²SCAN and PBEsol and LAK this cell or the clean one lacks the second, refined self-consistent run, so their difference is less sure.", "r²SCAN": 0.066, "PBEsol": 0.062, "LAK": 0.069}, {"member": "Ni", "note": "The clean boundary has 0.588 fΩ m² in r²SCAN. In r²SCAN and PBEsol and LAK this cell or the clean one lacks the second, refined self-consistent run, so their difference is less sure.", "r²SCAN": 0.024, "PBEsol": 0.029, "LAK": 0.014}, {"member": "O", "note": "The clean boundary has 0.588 fΩ m² in r²SCAN. In r²SCAN and PBEsol and LAK this cell or the clean one lacks the second, refined self-consistent run, so their difference is less sure.", "r²SCAN": 0.115, "PBEsol": 0.117, "LAK": 0.111}, {"member": "P", "note": "The clean boundary has 0.588 fΩ m² in r²SCAN. The methods differ by more than twofold on what the guest adds, so its size is unsettled. In r²SCAN and PBEsol and LAK this cell or the clean one lacks the second, refined self-consistent run, so their difference is less sure.", "r²SCAN": 0.027, "PBEsol": 0.04, "LAK": 0.007}, {"member": "Ru", "note": "The clean boundary has 0.588 fΩ m² in r²SCAN. In r²SCAN and PBEsol and LAK this cell or the clean one lacks the second, refined self-consistent run, so their difference is less sure.", "r²SCAN": -0.004, "PBEsol": 0.003, "LAK": -0.015}, {"member": "S", "note": "The clean boundary has 0.588 fΩ m² in r²SCAN. In r²SCAN and PBEsol and LAK this cell or the clean one lacks the second, refined self-consistent run, so their difference is less sure.", "r²SCAN": 0.069, "PBEsol": 0.076, "LAK": 0.056}, {"member": "Sc", "note": "The clean boundary has 0.588 fΩ m² in r²SCAN. In r²SCAN and PBEsol and LAK this cell or the clean one lacks the second, refined self-consistent run, so their difference is less sure.", "r²SCAN": 0.142, "PBEsol": 0.125, "LAK": 0.163}, {"member": "Si", "note": "The clean boundary has 0.588 fΩ m² in r²SCAN. In r²SCAN and PBEsol and LAK this cell or the clean one lacks the second, refined self-consistent run, so their difference is less sure.", "r²SCAN": 0.047, "PBEsol": 0.057, "LAK": 0.03}, {"member": "Sn", "note": "The clean boundary has 0.588 fΩ m² in r²SCAN. In r²SCAN and PBEsol and LAK this cell or the clean one lacks the second, refined self-consistent run, so their difference is less sure.", "r²SCAN": 0.204, "PBEsol": 0.193, "LAK": 0.218}, {"member": "Ta", "note": "The clean boundary has 0.588 fΩ m² in r²SCAN. In r²SCAN and PBEsol and LAK this cell or the clean one lacks the second, refined self-consistent run, so their difference is less sure.", "r²SCAN": 0.005, "PBEsol": 0.002, "LAK": 0.006}, {"member": "Ti", "note": "The clean boundary has 0.588 fΩ m² in r²SCAN. In r²SCAN and PBEsol and LAK this cell or the clean one lacks the second, refined self-consistent run, so their difference is less sure.", "r²SCAN": 0.057, "PBEsol": 0.049, "LAK": 0.063}, {"member": "W", "note": "The clean boundary has 0.588 fΩ m² in r²SCAN. In r²SCAN the guest hardly binds to this boundary, if at all, so it wouldn't gather there. Its site lies 1.6 Å from the plane. In r²SCAN and PBEsol and LAK this cell or the clean one lacks the second, refined self-consistent run, so their difference is less sure.", "r²SCAN": 0.011, "PBEsol": 0.01, "LAK": 0.007}, {"member": "Zn", "note": "The clean boundary has 0.588 fΩ m² in r²SCAN. In r²SCAN and PBEsol and LAK this cell or the clean one lacks the second, refined self-consistent run, so their difference is less sure.", "r²SCAN": 0.078, "PBEsol": 0.081, "LAK": 0.073}], "agreement": {"margin": 0.018, "PBEsol against r²SCAN": {"on_each_member's_sign": {"agree": 18, "disagree": 0, "too_close_to_tell": 5}, "on_each_pair's_order": {"agree": 215, "disagree": 0, "too_close_to_tell": 38}, "mean_difference": -0.00135, "mean_absolute_difference_as_percent_of_the_mean_size": 10.3, "mean_absolute_difference_in_changes_between_members_as_percent_of_their_mean_size": 12.8}, "LAK against r²SCAN": {"on_each_member's_sign": {"agree": 15, "disagree": 0, "too_close_to_tell": 7}, "on_each_pair's_order": {"agree": 202, "disagree": 0, "too_close_to_tell": 29}, "mean_difference": -0.00182, "mean_absolute_difference_as_percent_of_the_mean_size": 12.1, "mean_absolute_difference_in_changes_between_members_as_percent_of_their_mean_size": 14.3}}}, {"quantity": "the added specific resistance at 3.95 guests per nm², in fΩ m²", "methods_and_checks": [{"for": ["Ag", "Al", "B", "C", "Cl", "Cu", "F", "H", "Mg", "N", "Ni", "O", "P", "Ru", "S", "Sc", "Si", "Sn", "Ta", "Ti", "W", "Zn"], "about": "Landauer transmission from plane-wave DFT, in r²SCAN, PBEsol and LAK (the meta-GGA of Lebeda, Aschebrock and Kümmel), across one flat, ordered boundary that r²SCAN relaxed from potentials' proposals. The resistance leaves out the perfect crystals' ballistic one. We found no usable measurement of what a known amount of an impurity adds to a boundary's resistance. On elemental metals' clean boundaries this method missed its lab check, as in earlier studies, since real polycrystals resisted up to several times as much. The guests are an ordered array, relaxed from the lowest site that a dilute search found."}, {"for": ["Mn"], "about": "The resistance leaves out the perfect crystals' ballistic one. We found no usable measurement of what a known amount of an impurity adds to a boundary's resistance. On elemental metals' clean boundaries this method missed its lab check, as in earlier studies, since real polycrystals resisted up to several times as much. The guests are an ordered array, relaxed from the lowest site that a dilute search found."}], "members": [{"member": "Ag", "note": "The clean boundary has 0.588 fΩ m² in r²SCAN. In r²SCAN and PBEsol and LAK this cell or the clean one lacks the second, refined self-consistent run, so their difference is less sure.", "r²SCAN": 0.454, "PBEsol": 0.436, "LAK": 0.476}, {"member": "Al", "note": "The clean boundary has 0.588 fΩ m² in r²SCAN. From its start at the searched site the grains slid by 0.4 Å, and neighbours' distances changed by up to 0.3 Å. So the boundary has changed its form, and the added resistance includes that. In r²SCAN and PBEsol and LAK this cell or the clean one lacks the second, refined self-consistent run, so their difference is less sure.", "r²SCAN": 0.393, "PBEsol": 0.377, "LAK": 0.418}, {"member": "B", "note": "The clean boundary has 0.588 fΩ m² in r²SCAN. In r²SCAN and PBEsol and LAK this cell or the clean one lacks the second, refined self-consistent run, so their difference is less sure.", "r²SCAN": 0.094, "PBEsol": 0.093, "LAK": 0.092}, {"member": "C", "note": "The clean boundary has 0.588 fΩ m² in r²SCAN. In r²SCAN and PBEsol and LAK this cell or the clean one lacks the second, refined self-consistent run, so their difference is less sure.", "r²SCAN": 0.296, "PBEsol": 0.252, "LAK": 0.343}, {"member": "Cl", "note": "The clean boundary has 0.588 fΩ m² in r²SCAN. In r²SCAN and PBEsol and LAK this cell or the clean one lacks the second, refined self-consistent run, so their difference is less sure.", "r²SCAN": 0.671, "PBEsol": 0.651, "LAK": 0.7}, {"member": "Cu", "note": "The clean boundary has 0.588 fΩ m² in r²SCAN. In r²SCAN and PBEsol and LAK this cell or the clean one lacks the second, refined self-consistent run, so their difference is less sure.", "r²SCAN": 0.124, "PBEsol": 0.124, "LAK": 0.123}, {"member": "F", "note": "The clean boundary has 0.588 fΩ m² in r²SCAN. In r²SCAN and PBEsol and LAK this cell or the clean one lacks the second, refined self-consistent run, so their difference is less sure.", "r²SCAN": 0.675, "PBEsol": 0.618, "LAK": 0.752}, {"member": "H", "note": "The clean boundary has 0.588 fΩ m² in r²SCAN. In r²SCAN and PBEsol and LAK this cell or the clean one lacks the second, refined self-consistent run, so their difference is less sure.", "r²SCAN": -0.069, "PBEsol": -0.057, "LAK": -0.08}, {"member": "Mg", "note": "The clean boundary has 0.588 fΩ m² in r²SCAN. In r²SCAN and PBEsol and LAK this cell or the clean one lacks the second, refined self-consistent run, so their difference is less sure.", "r²SCAN": 0.413, "PBEsol": 0.404, "LAK": 0.429}, {"member": "Mn", "r²SCAN": 0.13, "PBEsol": 0.067, "LDA": 0.073}, {"member": "N", "note": "The clean boundary has 0.588 fΩ m² in r²SCAN. In r²SCAN and PBEsol and LAK this cell or the clean one lacks the second, refined self-consistent run, so their difference is less sure.", "r²SCAN": 0.295, "PBEsol": 0.292, "LAK": 0.31}, {"member": "Ni", "note": "The clean boundary has 0.588 fΩ m² in r²SCAN. In r²SCAN and PBEsol and LAK this cell or the clean one lacks the second, refined self-consistent run, so their difference is less sure.", "r²SCAN": 0.028, "PBEsol": 0.033, "LAK": 0.022}, {"member": "O", "note": "The clean boundary has 0.588 fΩ m² in r²SCAN. From its start at the searched site the grains slid by 0.4 Å, and neighbours' distances changed by up to 0.2 Å. So the boundary has changed its form, and the added resistance includes that. In r²SCAN and PBEsol and LAK this cell or the clean one lacks the second, refined self-consistent run, so their difference is less sure.", "r²SCAN": 0.443, "PBEsol": 0.408, "LAK": 0.485}, {"member": "P", "note": "The clean boundary has 0.588 fΩ m² in r²SCAN. In r²SCAN and PBEsol and LAK this cell or the clean one lacks the second, refined self-consistent run, so their difference is less sure.", "r²SCAN": 0.321, "PBEsol": 0.308, "LAK": 0.331}, {"member": "Ru", "note": "The clean boundary has 0.588 fΩ m² in r²SCAN. In r²SCAN and PBEsol and LAK this cell or the clean one lacks the second, refined self-consistent run, so their difference is less sure.", "r²SCAN": 0.093, "PBEsol": 0.092, "LAK": 0.083}, {"member": "S", "note": "The clean boundary has 0.588 fΩ m² in r²SCAN. In r²SCAN and PBEsol and LAK this cell or the clean one lacks the second, refined self-consistent run, so their difference is less sure.", "r²SCAN": 0.403, "PBEsol": 0.379, "LAK": 0.433}, {"member": "Sc", "note": "The clean boundary has 0.588 fΩ m² in r²SCAN. In r²SCAN and PBEsol and LAK this cell or the clean one lacks the second, refined self-consistent run, so their difference is less sure.", "r²SCAN": 0.326, "PBEsol": 0.312, "LAK": 0.35}, {"member": "Si", "note": "The clean boundary has 0.588 fΩ m² in r²SCAN. In r²SCAN and PBEsol and LAK this cell or the clean one lacks the second, refined self-consistent run, so their difference is less sure.", "r²SCAN": 0.295, "PBEsol": 0.285, "LAK": 0.308}, {"member": "Sn", "note": "The clean boundary has 0.588 fΩ m² in r²SCAN. In r²SCAN and PBEsol and LAK this cell or the clean one lacks the second, refined self-consistent run, so their difference is less sure.", "r²SCAN": 0.394, "PBEsol": 0.374, "LAK": 0.416}, {"member": "Ta", "note": "The clean boundary has 0.588 fΩ m² in r²SCAN. In r²SCAN and PBEsol and LAK this cell or the clean one lacks the second, refined self-consistent run, so their difference is less sure.", "r²SCAN": 0.02, "PBEsol": 0.012, "LAK": 0.037}, {"member": "Ti", "note": "The clean boundary has 0.588 fΩ m² in r²SCAN. In r²SCAN and PBEsol and LAK this cell or the clean one lacks the second, refined self-consistent run, so their difference is less sure.", "r²SCAN": 0.097, "PBEsol": 0.091, "LAK": 0.111}, {"member": "W", "note": "The clean boundary has 0.588 fΩ m² in r²SCAN. In r²SCAN the guest hardly binds to this boundary, if at all, so it wouldn't gather there. Its site lies 1.6 Å from the plane. In r²SCAN and PBEsol and LAK this cell or the clean one lacks the second, refined self-consistent run, so their difference is less sure.", "r²SCAN": 0.024, "PBEsol": 0.023, "LAK": 0.027}, {"member": "Zn", "note": "The clean boundary has 0.588 fΩ m² in r²SCAN. From its start at the searched site the grains slid by 0.5 Å, and neighbours' distances changed by up to 0.4 Å. So the boundary has changed its form, and the added resistance includes that. In r²SCAN and PBEsol and LAK this cell or the clean one lacks the second, refined self-consistent run, so their difference is less sure.", "r²SCAN": 0.286, "PBEsol": 0.278, "LAK": 0.302}], "agreement": {"margin": 0.018, "PBEsol against r²SCAN": {"on_each_member's_sign": {"agree": 22, "disagree": 0, "too_close_to_tell": 1}, "on_each_pair's_order": {"agree": 228, "disagree": 3, "too_close_to_tell": 22}, "mean_difference": -0.0154, "mean_absolute_difference_as_percent_of_the_mean_size": 6.1, "mean_absolute_difference_in_changes_between_members_as_percent_of_their_mean_size": 8.8}, "LAK against r²SCAN": {"on_each_member's_sign": {"agree": 22, "disagree": 0}, "on_each_pair's_order": {"agree": 207, "disagree": 0, "too_close_to_tell": 24}, "mean_difference": 0.0178, "mean_absolute_difference_as_percent_of_the_mean_size": 7.3, "mean_absolute_difference_in_changes_between_members_as_percent_of_their_mean_size": 9.4}}}]}